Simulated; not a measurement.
{"formula": "BaMgCoGa2", "space_group": "P4/mmm", "property": "magnetic ground state among collinear orders", "method": {"name": "r²SCAN", "program": "dft", "known_error": "On metals of V to Ni other than oxides and halides in our tests, it told rightly whether a magnet has a net moment or is an antiferromagnet in 82 of 96, made strong magnets' net moments 14% too large on average, and gave moments to 13 of 22 that have no magnetic order. Its competing phases and elements may have used any of our builds. Put on one zero, their energies agreed within 0.13 meV per atom in nine of ten, but about one magnetic run in fifty ended in another state."}, "notes": ["The moments are spins alone, and a site's is that within a sphere whose radius is about 0.4 of its atom's shortest bond.", "The polarisation is averaged over about 0.1 eV.", "Moments that are too large can reverse the polarisation's sign, as they do in iron.", "r²SCAN puts the magnetic metals Cr, Fe and Co too low in energy beside many of their compounds, so one that has been made can seem unstable, most of all where that element is among its competing phases.", "In our tests r²SCAN made most magnetic metals' net moments too large, a few by over half. A weak moment can be several times too large, and even a large one may not be real."], "caution": "Some of these results are doubtful; see the notes after them.", "values": {"magnetic_order": "ferromagnetic", "kind_of_order_is_decided_in_this_method": true, "net_moment_μB_per_formula_unit": 0.91, "magnetisation_T": 0.098, "site_moments_μB": {"Ba": 0.08, "Co": 0.74}, "spin_polarisation_at_fermi_level_percent": 18, "list_of_orders": [{"order": "parallel spins", "energy_meV_per_magnetic_atom": 0}, {"order": "spins opposed in 1/4 of the Co–Co pairs at 4.70 Å and none at 4.92 Å", "energy_meV_per_magnetic_atom": 25}, {"order": "spins opposed in none of the Co–Co pairs at 4.70 Å and all at 4.92 Å (0.3 μB on Co)", "energy_meV_per_magnetic_atom": 58}, {"order": "no moments", "energy_meV_per_magnetic_atom": 60}]}, "structure": {"cell": {"a": 4.7, "c": 4.919}, "sites": [["Ba", "1a", 0, 0, 0], ["Mg", "1c", 0.5, 0.5, 0], ["Co", "1d", 0.5, 0.5, 0.5], ["Ga", "2e", 0, 0.5, 0.5]], "relaxed_in": "r²SCAN", "starting_structure": "a calculated one from the Alexandria database"}, "ground_state": {"method": "r²SCAN", "program": "dft", "energy_above_hull_meV_per_atom": 117}, "notes_on_the_results": {"notes": ["By their coarse meshes of k-points, the list's energies can be several meV off.", "This is the lowest state found from eight collinear starts. The list's distances and energies, per Co, are from rougher runs with fewer k-points, on the structure relaxed from parallel spins. With the two compared states relaxed and with the full k-points, the best other state of short period (spins opposed in none of the pairs at 4.70 Å and all at 4.92 Å) lies 50 meV per Co higher. An order that turns over less often, as with two layers up and two down, or unevenly, as with one spin in four, lies closer to parallel spins, at +26 meV per Co with the full k-points, but isn't counted as the best other state."]}}